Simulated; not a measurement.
{"formula": "MgVO3", "space_group": "Pnma", "property": "dielectric response", "method": {"name": "r²SCAN+U (U = 1 eV on V) finite displacements for the vibrations and the Born charges, by forces and Berry phases, and HSE06 perturbation theory for the electronic permittivity, at 0 K, in its magnetic order", "program": "dft", "known_error": "In our tests of this method on magnetic insulators in which HSE06 gave a value, most of them with a U, the electronic permittivity was typically 5% from the measured one (12 crystals, whose mean errors reached 10%), and the static one typically 7% (15, many measured at room temperature, whose mean errors reached 21%)."}, "notes": ["Perturbation theory here doesn't take r²SCAN with spin, so the electronic permittivity is HSE06's, on the same structure.", "The indices and the reflectance, at normal incidence, hold well below the gap and above the vibrations, and the polarisability is by Clausius and Mossotti's relation. A single permittivity is a mean over directions, and the single index and the reflectance follow from the mean electronic permittivity. The principal indices are listed lowest first, and the birefringence is their spread.", "Tensors have x along a and y in the plane of a and b, and a Born tensor is that of the atom at its site's listed position, with a row for each direction of the field. An element's sites are numbered in the structure's order.", "The listed frequencies are harmonic, at Γ and transverse, with each degenerate set given once. Stability away from Γ wasn't calculated.", "The remaining notes are on the crystal's structure and ground state.", "r²SCAN+U can choose the wrong magnetic order, or give one to a crystal that really has none.", "A U can give moments to a compound with one d electron that really has none, as it does the metal SrVO₃, and VO₂, whose ions really pair."], "caution": "Some of these results are doubtful; see the notes after them.", "values": {"static_permittivity": null, "electronic_permittivity": 5.68, "ionic_permittivity": null, "refractive_index": 2.38, "principal_refractive_indices": [2.322, 2.34, 2.485], "birefringence": 0.163, "reflectance_below_the_gap": 0.167, "electronic_polarisability_Å3_per_formula_unit": 6.93, "static_permittivity_tensor": null, "electronic_permittivity_tensor": [[6.18, 0, 0], [0, 5.39, 0], [0, 0, 5.47]], "born_charges_e": [{"site": "Mg", "mean": 2.24, "tensor": [[2.32, 0, 0.63], [0, 2.28, 0], [-0.33, 0, 2.13]]}, {"site": "V", "mean": 6.06, "tensor": [[6.83, 0.72, 0.25], [-0.04, 5.76, -0.79], [1.86, 1.33, 5.59]]}, {"site": "O1", "mean": -2.54, "tensor": [[-1.54, 0, -0.03], [0, -4.53, 0], [0.25, 0, -1.56]]}, {"site": "O2", "mean": -2.88, "tensor": [[-3.8, 0.37, 1.53], [0.3, -1.75, 0.02], [1.68, -0.25, -3.08]]}], "infrared_active_frequencies_cm-1": [21, 97, 164, 182, 237, 240, 252, 257, 265, 312, 339, 354, 373, 395, 429, 435, 457, 478, 496, 502, 533, 535, 562, 600, 610], "permittivity_that_each_adds": null, "other_optical_frequencies_cm-1": [115, 160, 171, 182, 205, 224, 234, 235, 249, 281, 291, 291, 346, 346, 347, 359, 397, 418, 426, 466, 472, 484, 498, 519, 531, 549, 554, 561, 597, 708, 749, 759], "highest_polar_longitudinal_frequency_cm-1": 867}, "structure": {"cell": {"a": 5.155, "b": 7.388, "c": 5.002}, "sites": [["Mg", "4c", 0.0567, 0.25, 0.4918], ["V", "4a", 0, 0, 0], ["O", "4c", 0.4417, 0.25, 0.6224], ["O", "8d", 0.1979, 0.5642, 0.6754]], "relaxed_in": "r²SCAN+U (U = 1 eV on V)", "starting_structure": "a calculated one from the Alexandria database"}, "ground_state": {"method": "r²SCAN+U", "program": "dft", "energy_above_hull_meV_per_atom": 79, "magnetic_order": "antiferromagnetic"}, "notes_on_the_results": {"notes": ["Those differ slightly, which adds to the error of any difference between the runs, and can by itself fail a check.", "The static permittivity is too unsure to count as a result. A polar vibration, at 21 cm⁻¹, is too near zero to tell whether the crystal would distort, since for such a vibration a real frequency under 34 cm⁻¹ can't be told from an imaginary one. As calculated, the static permittivity would be 82.2 along a, 698 along b and 45.7 along c, with a mean of 275. The polar vibrations' mean frequency, weighted by what each adds and taken over inverse squares, is only roughly 23 cm⁻¹.", "The lowest optical vibration's kinetic energy is 68% O and 28% Mg, and the highest one's 100% O.", "Where the gap without exact exchange is narrow or closed, as it is here, HSE06's electronic permittivity can be far off.", "The structure's symmetry forbids piezoelectricity.", "For comparison, the crystal was relaxed again and calculated wholly in PBEsol, with a U of 2.4 eV on V. Its volume there is 0.2% smaller. Its gap on the k-mesh is then 0.57 eV. That gives a mean electronic permittivity of 8.20 and a static one of 78.0, with the lowest vibration at 56 cm⁻¹. That relaxation, and any run in PBEsol with phonons or Berry phases, count in this record's times, but not in its values.", "The remaining notes are on the crystal's structure and ground state.", "The crystal lies 79 meV per atom above another structure of this formula, one from the Materials Project in space group Cmcm."]}, "run_times": {"this_property": ["r²SCAN+U finite-difference Γ-point phonons with their ground state (20 atoms, 192 k-points, spin-polarised): 28 min on 16 vCPUs (Intel Xeon).", "r²SCAN+U single point with Berry-phase polarisation, 18 runs (20 atoms, 280 k-points, spin-polarised): 34 s to 3.6 min each on 16 vCPUs (Intel Xeon), summing to 26 min.", "HSE06 single point (20 atoms, 36 k-points, spin-polarised): 3.7 min on 16 vCPUs (Intel Xeon).", "HSE06 DFPT permittivity and Born charges with their ground state (20 atoms, 36 k-points, further k-points of its own for the field's response, spin-polarised): 5.9 min on 32 vCPUs (AMD EPYC).", "r²SCAN+U finite-difference Γ-point phonons with their ground state (20 atoms, 810 k-points, spin-polarised): 3.0 h on 16 vCPUs (Intel Xeon).", "PBEsol+U single point, 4 runs (20 atoms, spin-polarised): from 7 s (36 k-points, light settings) to 15 s (75 k-points) on 4 vCPUs (Intel Xeon), summing to 43 s.", "PBEsol+U single point, 2 runs (20 atoms, spin-polarised): 7 s (192 k-points) and 20 s (256 k-points) on 16 vCPUs.", "PBEsol+U search for the lowest filling of the orbitals, 2 runs (20 atoms, 18 k-points, spin-polarised, light settings): 7 to 66 s each on 4 vCPUs (Intel Xeon).", "PBEsol+U relaxation (20 atoms, 96 k-points, spin-polarised, 6 steps): 20 s on 16 vCPUs (Intel Xeon).", "PBEsol+U single point with band energies, 3 runs (20 atoms, 192 k-points, spin-polarised): from 10 s (bands at 19 k-points) to 26 s (bands at 177 k-points) on 16 vCPUs (Intel Xeon), summing to 56 s.", "PBEsol+U DFPT Γ-point phonons, permittivity and Born charges with their ground state (20 atoms, 192 k-points, further k-points of its own for the field's response, spin-polarised): 5.8 min on 16 vCPUs (Intel Xeon).", "PBEsol+U DFPT Γ-point phonons with their ground state (20 atoms, 810 k-points, spin-polarised): 15 min on 16 vCPUs (Intel Xeon).", "Together these used 73 vCPU-hours."]}}